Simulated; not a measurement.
{"formula": "CaAu8Ga2", "space_group": "C2/m", "property": "plasma frequency and Fermi velocity", "method": {"name": "r²SCAN", "program": "The DFT code and BoltzTraP2 26.3.1", "known_error": "In our tests on 28 metals, its plasma frequencies missed the measured ones by 13% in the median and were mostly too high, most of all in the magnets Fe and FeSn, at 1.7 and 2.6 times the measured."}, "notes": ["BoltzTraP2 interpolated the bands from 7192 irreducible k-points. The sums over the Fermi surface are at 300 K, without spin–orbit coupling. The plasma frequency is Drude's, unscreened. All electrons are taken to have one mean free path λ, which isn't calculated. Correlations that make electrons heavier are left out."], "caution": "The crystal's structure or ground state is in some doubt; see the notes after the results.", "structure": {"cell": {"a": 16.565, "b": 3.646, "c": 7.285, "beta": 113.07}, "sites": [["Ca", "2a", 0, 0, 0], ["Au", "4i", 0.0935, 0, 0.452], ["Au", "4i", 0.1747, 0, 0.9624], ["Au", "4i", 0.331, 0, 0.7308], ["Au", "4i", 0.4525, 0, 0.2802], ["Ga", "4i", 0.2967, 0, 0.322]], "relaxed_in": "r²SCAN", "starting_structure": "a calculated one from the Alexandria database"}, "values": {"plasma_frequency_eV": 5.27, "rms_fermi_velocity_1e5_m_per_s": 8.76, "resistivity_times_mean_free_path_1e-16_ohm_m2": 16.7, "lowest_plasma_frequency_eV": 4.79, "highest_plasma_frequency_eV": 5.69, "resistivity_times_mean_free_path_along_best_axis_1e-16_ohm_m2": 14.7, "resistivity_times_mean_free_path_along_worst_axis_1e-16_ohm_m2": 19.5}, "ground_state": {"method": "r²SCAN", "program": "dft", "energy_above_hull_meV_per_atom": 70, "magnetic_order": "none"}, "notes_on_the_results": {"notes": ["The plasma frequency is 5.69 eV along b, 5.28 at 27° from [101] and 4.79 at 18° from [10−1], with a root mean square of 5.27. On their own k-mesh, these sums have 0.25 states per eV and atom at the Fermi level.", "The resistivity times λ is 14.7 × 10⁻¹⁶ Ω m² along b, 16.6 at 15° from the normal to the ab plane and 19.5 at 15° from a, with a harmonic mean of 16.7.", "The remaining notes are on the crystal's structure and ground state.", "Started from a learned potential's guess instead, DFT relaxes the crystal into another form, with space group C2/m and 18.76 Å³ per atom, which is 35 meV per atom lower, and which the energy above the hull doesn't count."]}, "run_times": {"this_property": ["r²SCAN single point with band energies, 18 runs (11 atoms, 240 k-points): from 15 s (bands at 320 k-points) to 62 s (bands at 899 k-points) on 16 vCPUs, summing to 9.8 min.", "BoltzTraP2, band interpolation and Boltzmann transport, 4 runs (11 atoms): from 9 s (4 bands, 112 irreducible k-points) to 35 s (5 bands, 2,240 irreducible k-points) on 4 vCPUs (AMD EPYC), summing to 71 s.", "BoltzTraP2, band interpolation and Boltzmann transport (11 atoms, 5 bands, 7,192 irreducible k-points): 3.5 min on 32 vCPUs (AMD EPYC).", "Together these used 4.5 vCPU-hours."]}}